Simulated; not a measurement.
{"formula": "CuAl2AsSe2", "space_group": "I-4m2", "property": "band gap under pressure", "method": {"name": "r²SCAN, from cells of slightly less and more volume with the shape and atoms relaxed, at 0 K", "program": "dft", "known_error": "In our tests of r²SCAN on nine mostly stiff crystals without moments, the gap's dE/d ln V was on average 1.0 eV from the measured one and its dE/dP 7 meV per GPa, though a soft crystal's error per GPa can be many times that."}, "notes": ["The remaining notes are on the crystal's structure and ground state.", "r²SCAN puts Cu's and Ag's filled d levels too high, so such a compound's gap is typically 0.6 to 1.1 eV too narrow, and can close."], "caution": "Some of these results are doubtful; see the notes after them.", "values": {"gap_slope_with_pressure_meV_per_GPa": null, "gap_slope_with_log_volume_eV": null, "least_direct_gap_slope_with_log_volume_eV": null, "hydrostatic_bulk_modulus_GPa": 73.3}, "structure": {"cell": {"a": 3.954, "c": 16.907}, "sites": [["Cu", "2a", 0, 0, 0], ["Al", "4e", 0, 0, 0.3344], ["As", "2c", 0, 0.5, 0.25], ["Se", "4f", 0, 0.5, 0.5819]], "relaxed_in": "r²SCAN", "starting_structure": "a calculated one, made by putting other elements into a structure from the Materials Project or the Crystallography Open Database and relaxing it with the learned potential PET-OMat"}, "ground_state": {"method": "r²SCAN", "program": "dft", "energy_above_hull_meV_per_atom": 13, "band_gap_eV": 1.15, "magnetic_order": "none"}, "notes_on_the_results": {"notes": ["With 2% less and more volume (steps of 0.02 in ln V), and the shape and atoms relaxed, the pressure changes by +1.53 and −1.40 GPa, which is a bulk modulus of 73.3 GPa. Each 1% of volume changes a by 0.32% and c by 0.36%.", "The r²SCAN gap changes by +61 meV when squeezed and by −71 meV when stretched. Those make no single slope. The squeezed side alone gives a dE/d ln V of −3.07 eV and the stretched side −3.54, and neither counts as a result.", "The least direct gap changes by +61 meV when squeezed and by −71 meV when stretched. Those make no single slope. The squeezed side alone gives a dE/d ln V of −3.07 eV and the stretched side −3.54, and neither counts as a result."]}, "run_times": {"this_property": ["r²SCAN relaxation in a fixed cell, 5 runs (6 atoms, 400 k-points): from 17 s (1 step) to 29 s (4 steps) on 4 vCPUs (AMD EPYC), summing to 1.8 min.", "r²SCAN single point with band energies, 3 runs (6 atoms, 64 k-points): from 9 s (bands at 31 k-points) to 10 s (bands at 29 k-points) on 4 vCPUs (AMD EPYC), summing to 28 s.", "Together these used 9.1 vCPU-minutes."]}}